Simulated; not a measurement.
{"guest": "Ta", "face": "Ir(211)", "about": "Ta in place of Ir, from the face inwards. That bears on whether it gathers at the face of a growing film of Ir, or is buried in it. The face was cut from the crystal with a = 3.86 Å. It has (111) terraces three atoms wide, between (100) steps.", "method": "Plane-wave PAW DFT in VASP 6.6.1, with its usual datasets at 450 eV. rev-vdW-DF2 made the structures, from the proposals of the learned potential PET-MAD. RPBE, BEEF-vdW and r²SCAN+rVV10 are single points on those, with all lengths scaled to each one's own lattice. The face is an ideal one, in a small cell with no other defect, and energies are electronic unless they say otherwise. The slab is Ir56, 10.1 Å thick with its lowest 16 atoms held, in a cell of 0.73 nm² by 23.7 Å. Its k-mesh is 3×3 for structures and 4×4 shifted for energies, which are extrapolated from a Gaussian smearing of 0.2 eV, and have a dipole correction. The slab's runs have no spin, and each state was tested for a magnet from one start in rev-vdW-DF2. Against rev-vdW-DF2's, lengths are +0.7% in RPBE, +0.6% in BEEF-vdW, -0.4% in r²SCAN+rVV10. The guest is counted from solid Ta, and the atom that it replaces from solid Ir.", "search": "One Ir atom was replaced in each of 4 of its planes. At each site, PET-MAD relaxed 32 starts up to 1.5 Å off the site, and DFT the lowest one or two that stayed within 2.4 Å of it and left the other atoms on theirs. Any structure in which whole planes of the film had slid was set aside, even if lower, since these values are for the unfaulted film. The guest may be lower between the atoms, on top of the face, or where a neighbour has filled the site, none of which is sought here, and nor is any barrier.", "known_errors": ["Our check against measurements, mostly quoted ones, had only lone atoms in pure metals, with no halogen and only two on a lattice site. It added the interstitials' zero-point energies. For the deepest H's energy against the enthalpy of solution in the bulk, in 14 cases (H), rev-vdW-DF2 was off by a mean 0.11 eV (24% of their mean size), and by 21% in the changes between them, which met our mark. The first figure is 42% in RPBE, 52% in BEEF-vdW and 23% in r²SCAN+rVV10. For the face's state against the deepest, beside the enthalpy of segregation, in 15 cases (C, S, Si and H), rev-vdW-DF2 was off by a mean 0.29 eV (23% of their mean size), and by 56% in the changes between them, which missed our mark. The first figure is 25% in RPBE, 25% in BEEF-vdW and 30% in r²SCAN+rVV10. Those on a lattice site were off by 0.70 eV (50%) and 0.75 eV (79%), against measurements that we had marked beforehand as weak.", "In random samples, the differences between a case's states and tops moved by a mean 0.01 eV (1% of their mean size) and at most 0.10 eV, in 174 cases, with two more k-points each way in rev-vdW-DF2. Lone atoms' formation energies then moved by a mean 0.01 eV (1% of their mean size) and at most 0.14 eV, in 171 cases. The Bader charges' grid wasn't tested.", "Our DFT code, a second code with its own datasets, differed on the energies between states and tops by a mean 0.02 eV (1% of their mean size) and at most 0.14 eV, in 122 cases, and in r²SCAN+rVV10 by a mean 0.02 eV (1% of their mean size) and at most 0.15 eV, in 122 cases. It didn't repeat the formation energies.", "On lattice sites, a larger slab moved those differences in rev-vdW-DF2 by a mean 0.11 eV (13% of their mean size) and at most 0.53 eV, in 18 cases, and the formation energies by a mean 0.09 eV (5% of their mean size) and at most 0.59 eV, in 20 cases.", "Between the atoms, a larger slab moved those differences in rev-vdW-DF2 by a mean 0.08 eV (4% of their mean size) and at most 0.37 eV, in 9 cases, and the formation energies by a mean 0.05 eV (4% of their mean size) and at most 0.20 eV, in 9 cases.", "With three times the starts, on the same potential, 1 of 119 states and 1 of 15 tops were new or over 0.05 eV lower."], "sites": [{"site_under_the_outermost_atoms_Å": 0.0, "the_guest_lies": "in the site", "formation_energy_eV": {"rev-vdW-DF2": -1.71, "RPBE": -1.56, "BEEF-vdW": -1.52, "r²SCAN+rVV10": -1.85, "range": "0.33 eV, 20% of their mean size", "signs": "agree"}, "energy_over_that_at_4.6_Å_eV": {"rev-vdW-DF2": 0.29, "RPBE": 0.4, "BEEF-vdW": 0.47, "r²SCAN+rVV10": 0.28, "range": "0.19 eV, 53% of their mean size", "signs": "agree"}, "in_rev-vdW-DF2": {"move_off_the_site_Å": 0.11, "height_over_the_clean_face's_outermost_atoms_Å": 0.06, "nearest_neighbours_Å": {"Ir": [2.62, 2.63, 2.63, 2.73, 2.73, 2.77, 2.77]}, "bader_charge_e": 1.34, "largest_move_of_a_film_atom_Å": 0.05, "it_and_its_neighbours_Å": "Ta 0.00 0.00 0.06; Ir 1.72 -1.40 -1.33; Ir 0.86 1.04 -2.20; Ir -0.85 -1.05 -2.20; Ir -2.59 0.38 -0.71; Ir -0.89 2.47 -0.71; Ir -1.84 -2.07 0.02; Ir 1.66 2.21 0.02"}}, {"site_under_the_outermost_atoms_Å": 0.7, "the_guest_lies": "in the site", "formation_energy_eV": {"rev-vdW-DF2": -2.15, "RPBE": -2.05, "BEEF-vdW": -2.04, "r²SCAN+rVV10": -2.33, "range": "0.29 eV, 14% of their mean size", "signs": "agree"}, "energy_over_that_at_4.6_Å_eV": {"rev-vdW-DF2": -0.15, "RPBE": -0.09, "BEEF-vdW": -0.05, "r²SCAN+rVV10": -0.2, "range": "0.15 eV, 122% of their mean size", "signs": "agree"}, "in_rev-vdW-DF2": {"move_off_the_site_Å": 0.07, "height_over_the_clean_face's_outermost_atoms_Å": -0.64, "nearest_neighbours_Å": {"Ir": [2.63, 2.63, 2.7, 2.7, 2.73, 2.74, 2.74, 2.76, 2.77]}, "bader_charge_e": 1.49, "largest_move_of_a_film_atom_Å": 0.05, "it_and_its_neighbours_Å": "Ta 0.00 0.00 -0.64; Ir 2.52 -0.28 0.04; Ir 0.78 -2.41 0.04; Ir -0.88 -1.03 -2.98; Ir 0.83 1.07 -2.98; Ir 1.73 -1.41 -2.23; Ir -2.61 0.37 -1.39; Ir -0.89 2.49 -1.39; Ir -1.75 -2.14 -0.69; Ir 1.74 2.15 -0.69"}}, {"site_under_the_outermost_atoms_Å": 2.2, "the_guest_lies": "in the site", "formation_energy_eV": {"rev-vdW-DF2": -2.48, "RPBE": -2.44, "BEEF-vdW": -2.46, "r²SCAN+rVV10": -2.65, "range": "0.21 eV, 8% of their mean size", "signs": "agree"}, "energy_over_that_at_4.6_Å_eV": {"rev-vdW-DF2": -0.48, "RPBE": -0.48, "BEEF-vdW": -0.48, "r²SCAN+rVV10": -0.52, "range": "0.04 eV, 8% of their mean size", "signs": "agree"}, "in_rev-vdW-DF2": {"move_off_the_site_Å": 0.09, "height_over_the_clean_face's_outermost_atoms_Å": -2.16, "nearest_neighbours_Å": {"Ir": [2.6, 2.6, 2.7, 2.72, 2.72, 2.74, 2.75, 2.75, 2.76, 2.76, 2.79, 2.79]}, "bader_charge_e": 1.59, "largest_move_of_a_film_atom_Å": 0.05, "it_and_its_neighbours_Å": "Ta 0.00 0.00 -2.16; Ir -0.92 -1.01 0.05; Ir 0.80 1.10 0.05; Ir -1.74 1.42 -0.66; Ir -1.70 -2.12 -2.23; Ir 1.74 2.09 -2.23; Ir 1.72 -1.41 -3.76; Ir -0.87 2.47 -3.02; Ir -2.59 0.36 -3.02; Ir 2.62 -0.37 -1.38; Ir 0.88 -2.49 -1.38; Ir 0.87 1.06 -4.59; Ir -0.86 -1.06 -4.59"}}, {"site_under_the_outermost_atoms_Å": 4.6, "the_guest_lies": "in the site", "formation_energy_eV": {"rev-vdW-DF2": -2.0, "RPBE": -1.96, "BEEF-vdW": -1.98, "r²SCAN+rVV10": -2.13, "range": "0.17 eV, 8% of their mean size", "signs": "agree"}, "in_rev-vdW-DF2": {"move_off_the_site_Å": 0.02, "height_over_the_clean_face's_outermost_atoms_Å": -4.58, "nearest_neighbours_Å": {"Ir": [2.72, 2.72, 2.72, 2.72, 2.72, 2.72, 2.72, 2.73, 2.74, 2.74, 2.74, 2.74]}, "bader_charge_e": 1.54, "largest_move_of_a_film_atom_Å": 0.05, "it_and_its_neighbours_Å": "Ta 0.00 0.00 -4.58; Ir -0.83 -1.08 -2.22; Ir 0.89 1.03 -2.22; Ir 0.88 1.04 -6.93; Ir -0.84 -1.07 -6.93; Ir -1.73 1.41 -3.02; Ir -0.85 2.46 -5.36; Ir -2.58 0.34 -5.36; Ir 1.74 -1.42 -6.13; Ir 1.74 2.11 -4.58; Ir -1.72 -2.13 -4.58; Ir 2.59 -0.36 -3.77; Ir 0.87 -2.47 -3.77"}}], "run_times": ["rev-vdW-DF2 single points on a crystal at several volumes in VASP, 2 runs (1 atoms): 359 to 398 s each on 16 vCPUs (AMD EPYC).", "RPBE single points on a crystal at several volumes in VASP, 2 runs (1 atoms): 25 to 35 s each on 16 vCPUs (AMD EPYC).", "BEEF-vdW single points on a crystal at several volumes in VASP, 2 runs (1 atoms): 226 to 386 s each on 16 vCPUs (AMD EPYC, Intel Xeon).", "r²SCAN+rVV10 single points on a crystal at several volumes in VASP, 2 runs (1 atoms): 80 to 97 s each on 16 vCPUs (AMD EPYC).", "a search with the learned potential PET-MAD, 5 runs (56 atoms): 30 to 76 s each on 16 vCPUs (AMD EPYC, Intel Xeon).", "rev-vdW-DF2 relaxation of a slab in VASP, with the learned potential PET-MAD choosing the steps, 6 runs (56 atoms): 830 to 1,296 s each on 16 vCPUs (AMD EPYC, Intel Xeon).", "rev-vdW-DF2 single point on a slab in VASP, with Bader's charges by critic2, 5 runs (56 atoms): 588 to 827 s each on 16 vCPUs (AMD EPYC, Intel Xeon).", "RPBE, BEEF-vdW and r²SCAN+rVV10 single points on a slab in VASP, 5 runs (56 atoms): 2,115 to 3,790 s each on 16 vCPUs (AMD EPYC).", "rev-vdW-DF2 test for spin in VASP, 5 runs (56 atoms): 1,754 to 2,152 s each on 16 vCPUs (AMD EPYC, Intel Xeon)."]}